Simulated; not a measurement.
{"formula": "Hf3V2Ga6", "space_group": "Pmmn", "property": "relaxed structure and formation energy", "method": {"name": "r²SCAN", "program": "dft", "known_error": "On magnetic metals in our tests, it missed measured formation enthalpies by 0.08 eV per atom and volumes by 2% on average. Its competing phases and elements may have used one too. Put on one zero, their energies agreed within 0.13 meV per atom in nine of ten, but about one magnetic run in fifty ended in another state."}, "notes": ["A learned potential took the relaxation's first steps, and DFT finished it. No distortion of lower symmetry was looked for, except any that an order of spins or orbitals brings, so the crystal may be unstable against one.", "The values with spin–orbit coupling rest on a further run, with no atom moved and the spins started along c. All the others leave it out.", "The hull is built from a list of measured and predicted phases of these elements, in the same method. Most of those were relaxed by a learned potential and then loosely by DFT, which in a few left the potential's cell as it was.", "In our tests the cohesive energies of 22 transition metals missed by 0.4 eV per atom on average, and a compound carries its elements' errors in proportion.", "The states at the Fermi level are averaged over about 0.1 eV.", "A label such as Hf1 counts that element's sites, in the structure's order.", "The formation energy is relative to hcp Hf, bcc V and α-Ga.", "Our list of phases has no other structure of this formula, so none was compared."], "caution": "Some of these results are doubtful; see the notes after them.", "values": {"formation_energy_eV_per_atom": -0.494, "energy_above_hull_meV_per_atom": 6, "cohesive_energy_eV_per_atom": 4.63, "band_gap_eV": 0.0, "states_at_fermi_level_per_eV_per_atom": 0.41, "unenhanced_sommerfeld_coefficient_mJ_per_K2_per_mol_of_atoms": 0.97, "density_g_per_cm3": 9.54, "volume_Å3_per_atom": 16.7, "magnetic_order": "antiferromagnetic", "kind_of_order_is_decided_in_this_method": true, "net_moment_μB_per_formula_unit": 0.0, "formation_energy_with_spin_orbit_eV_per_atom": -0.494, "band_gap_with_spin_orbit_eV": 0.0, "states_at_fermi_level_with_spin_orbit_per_eV_per_atom": 0.41, "dimensions_of_bonding": 3, "is_polar": false, "nearest_neighbours_Å": {"V–Ga": 2.57, "Ga–Ga": 2.59, "Hf–Ga": 2.75}, "neighbours": {"Hf1": "7 Ga at 2.75 to 2.94 Å, 4 V at 3.11 Å and 4 Hf at 3.46 Å", "Hf2": "9 Ga at 2.82 to 2.99 Å, 2 V at 3.04 Å and 4 Hf (2 at 3.46 and 2 at 3.59 Å)", "V": "6 Ga (2 at 2.57, 2 at 2.64 and 2 at 2.78 Å), 2 V at 2.70 Å and 4 Hf (2 at 3.04 and 2 at 3.11 Å) [distorted icosahedron]", "Ga1": "3 Hf (1 at 2.76 and 2 at 2.99 Å), 4 V at 2.78 Å and 4 Ga (2 at 2.82 and 2 at 3.12 Å)", "Ga2": "4 V at 2.64 Å, 4 Hf (2 at 2.91 and 2 at 2.94 Å) and 4 Ga (2 at 3.12 and 2 at 3.17 Å) [distorted icosahedron]", "Ga3": "2 V at 2.57 Å, 3 Ga (2 at 2.60 and 1 at 3.17 Å) and 4 Hf (1 at 2.75, 2 at 2.87 and 1 at 2.91 Å)", "Ga4": "5 Ga at 2.59 to 2.82 Å and 5 Hf (1 at 2.79, 2 at 2.82 and 2 at 2.90 Å)"}, "lowest_mixture_of_other_formulas": [{"formula": "HfV2Ga4", "space_group": "I4/mmm", "share_of_atoms": 0.636, "formation_energy_eV_per_atom": -0.441, "structure_is_from": "the Materials Project"}, {"formula": "HfGa", "space_group": "I4_1/amd", "share_of_atoms": 0.364, "formation_energy_eV_per_atom": -0.604, "structure_is_by_analogy": true}], "energy_above_that_mixture_meV_per_atom": 6}, "structure": {"origin_choice": 2, "cell": {"a": 5.391, "b": 8.807, "c": 7.739}, "sites": [["Hf", "2a", 0.25, 0.25, 0.224], ["Hf", "4e", 0.25, 0.5295, 0.6492], ["V", "4c", 0, 0, 0], ["Ga", "2a", 0.25, 0.25, 0.8675], ["Ga", "2b", 0.25, 0.75, 0.9286], ["Ga", "4e", 0.25, 0.559, 0.275], ["Ga", "4f", 0.0098, 0.25, 0.544]], "relaxed_in": "r²SCAN", "before_relaxation": {"source": "a calculated one from the Materials Project", "space_group": "Pmmn", "origin_choice": 2, "cell": {"a": 5.38, "b": 8.834, "c": 7.796}, "sites": [["Hf", "2a", 0.25, 0.25, 0.2176], ["Hf", "4e", 0.25, 0.5303, 0.6554], ["V", "4c", 0, 0, 0], ["Ga", "2a", 0.25, 0.25, 0.8664], ["Ga", "2b", 0.25, 0.75, 0.9348], ["Ga", "4e", 0.25, 0.5623, 0.2702], ["Ga", "4f", 0.0104, 0.25, 0.54]]}}, "notes_on_the_results": {"notes": ["The HfGa in the mixture lies 29 meV per atom below a measured form, which is in space group Pbcm (COD 1522450).", "The relaxed crystal is itself among the listed phases, one from the Materials Project, and the Materials Project or the COD lists a sample in its space group.", "Only some starts reach its moments, and DFT often gives such a metal moments that the real one lacks, so this one's may not be real."]}, "run_times": {"relaxation_and_ground_state": ["The learned potential PET-OMat, first guess at the structure, which DFT may not use (22 atoms): 8 s on 4 vCPUs (Intel Xeon).", "r²SCAN single point, 2 runs (22 atoms, 24 k-points, spin-polarised): 59 to 61 s each on 4 vCPUs (AMD EPYC).", "r²SCAN single point, 37 runs: from 13 s (22 atoms, 144 k-points, light settings) to 3.8 min (44 atoms, 72 k-points, spin-polarised, light settings) on 16 vCPUs (AMD EPYC), summing to 50 min.", "r²SCAN relaxation, 4 runs (22 atoms, 120 k-points): from 22 s (5 steps) to 80 s (spin-polarised, 6 steps) on 16 vCPUs (AMD EPYC), summing to 4.2 min.", "r²SCAN single point (22 atoms, 144 k-points, spin-polarised, light settings): 3.9 min on 16 vCPUs (AMD EPYC).", "r²SCAN single point with band energies (22 atoms, 240 k-points, bands at 206 k-points, spin-polarised): 2.5 min on 16 vCPUs (AMD EPYC).", "r²SCAN single point with density of states (22 atoms, 54 k-points, 432-point k-mesh for the density of states, spin-polarised): 51 s on 16 vCPUs (AMD EPYC).", "r²SCAN+SOC single point with density of states (22 atoms, 54 k-points, 432-point k-mesh for the density of states): 25 min on 16 vCPUs (AMD EPYC).", "Together these used 23 vCPU-hours."]}}